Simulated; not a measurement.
{"material": "amorphous SiO₂/largely crystalline HfO₂ with an oxide layer of C, at 10.9×10¹⁴ cations/cm²", "family": "thinner and thicker dipole layers between amorphous silica and largely crystalline hafnia", "design": {"dopant": "C", "codopant": null, "share": 50, "cations": 12}, "added_cations_1e14_per_cm2": {"C": 10.88}, "method": "Learned potentials made this structure. NEP89 quenched the two films, and PET-MAD relaxed them, and then, with every mass set to 25 u, melted the middle of the stack at 5000 K, held it at 3200 K for 4.5 ps, cooled it to 1400 K in 9 ps and then to 100 K, and relaxed it. r²SCAN at 500 eV (PAW, Γ point, dipole correction) then relaxed it for up to 12 steps, towards 0.12 eV/Å. Atoms tagged 0 stayed where the potentials put them, and those tagged 2 moved as one body. The undoped stacks' and crystalline oxides' values were calculated beforehand in the DFT code, with the same PAW files. A threshold shift is the vacuum step of a blank, which is the same stack with a layer of HfO₂, less this stack's. In trials with C alone, at eight cations a cell, no chain of bonds joined the silica to the hafnia in 12 of 16 cells. The shift of such a cell is that of two separate faces with the oxide between them, and not of a bonded gate stack. About half of the carbon was free CO₂. The blank's layer has as many cations as this one. What HSE06 adds to the blank is taken from a blank with eight. No cell was tested for whether bonds still join the silica to the hafnia.", "check_against_measurements": "At this dose the method failed its check. With La, Al and Y, mean shifts from the blank were 0.37 V off, where predicting no shift gives 0.29, though the three came out in the measured order. From the stack with no layer, which wasn't the check's zero, they were 0.20 V off. The measured values were interpolated or scaled from other doses, and the other elements and quantities are unchecked at this one. No measured shift was compared for C.", "limits": "There is no silicon channel, gate metal or fixed charge, and the layer was put at the interface by hand. The potentials have no explicit long-range electrostatics. PET-MAD's energies favour large dipoles more than r²SCAN's do, so it probably exaggerates differences between layers. The slab's free faces can set its gap. The melt's height is fixed by an assumed volume for each oxide, which the added thickness mostly repeats.", "note": "This is one small glass. Its step scatters from glass to glass by 0.6 to 1.2 V, depending on the layer, so only the mean of many is a prediction. A state's shares are as the DFT code divides it among the atoms, and another division would give other shares.", "zero_of_the_shifts": "The blank only adds HfO₂ to HfO₂, which should shift nothing, yet its vacuum step lies 0.41 ± 0.05 V from that of the stack with no layer, for an unknown cause. So the zero of these shifts is unsure by about that much, and those from the blank were mostly more negative than the measured ones.", "left_out_of_the_mean_because": "the gap was under 0.2 eV", "r2SCAN": {"vacuum_step_hafnia_less_silica_eV": -5.568, "slab_gap_eV": 0.004, "highest_filled_state_shares": {"O": 0.96, "Si": 0.04, "Hf": 0.0, "C": 0.0}, "lowest_empty_state_shares": {"O": 0.4, "Si": 0.0, "Hf": 0.6, "C": 0.0}, "threshold_shift_V": 3.825, "largest_force_left_eV_per_angstrom": 1.201, "dopants": {"C": {"effective_coordination_number": 2.09, "oxygen_bond_angstrom": 1.181, "share_of_its_oxygens_on_Si": 0.0, "share_of_its_oxygens_on_Hf": 0.27}}, "Si_O_Si_bridges": 48, "oxygens_on_one_Si": 1, "O_O_bonds": 0}, "structure_from_the_learned_potentials": {"cell_angstrom": [10.5, 10.5, 32.0], "elements": "O O O O Si O O Si Si Si O O Si O O O O Si Si O O O O O Si Si O Si O O O O O Si Si Si O Si Si Si Si O O O O O O Si O O O O O O O O O O Si Si Si O O Si O O Si O O O Si O O O O O Hf O O Hf O O O O Hf O O O O O O O Hf O Hf O Hf O O Hf O O Hf Hf Hf Hf O Hf Hf O O Hf O O Hf O O O O O O Hf Hf O Hf O O O O O Hf Hf Hf O O Hf O Hf O O Hf O O O C O C O O C O C O O O C C O O O C O O O O O O O O C O C C O O C O O C O", "tags": "101101000001100010010001011001010111111110001101100101011110111010010001211112222122122111112211122211121112211212122121211121121212222212211222111111111111111111111111111111111111", "positions_angstrom": [[1.501, 7.477, 10.235], [8.428, 9.501, 7.287], [1.32, 2.65, 9.465], [0.054, 8.612, 12.153], [6.46, 1.243, 5.811], [8.703, 0.037, 11.061], [7.334, 5.438, 5.528], [0.918, 10.482, 6.325], [5.293, 10.36, 8.056], [8.407, 6.592, 5.986], [3.147, 2.494, 5.894], [4.371, 9.471, 18.972], [6.767, 8.009, 11.156], [2.041, 4.934, 5.864], [6.105, 4.55, 7.778], [6.341, 0.931, 7.403], [5.354, 0.017, 9.633], [0.314, 2.493, 8.138], [7.405, 8.448, 7.983], [2.052, 9.874, 9.864], [0.814, 1.424, 7.048], [8.409, 8.034, 5.156], [5.873, 8.886, 7.594], [2.348, 5.172, 10.13], [0.693, 5.272, 6.732], [5.31, 0.1, 11.238], [6.013, 1.406, 11.885], [3.574, 0.929, 5.939], [9.287, 2.164, 8.531], [5.136, 2.809, 9.717], [3.861, 0.274, 7.415], [3.812, 0.416, 11.658], [2.281, 0.068, 5.427], [0.617, 9.635, 9.1], [1.394, 7.758, 11.826], [9.319, 9.032, 11.155], [6.327, 4.035, 11.698], [2.202, 6.478, 9.161], [9.088, 1.438, 10.109], [5.32, 5.288, 11.427], [2.379, 10.291, 11.402], [7.872, 6.982, 7.478], [10.147, 10.115, 5.377], [5.003, 0.852, 5.141], [5.868, 9.203, 11.769], [3.508, 7.106, 8.499], [0.218, 3.897, 7.397], [6.311, 2.632, 10.87], [1.662, 3.601, 12.004], [9.927, 5.966, 5.961], [1.153, 6.205, 7.96], [6.053, 6.678, 11.71], [7.592, 0.254, 5.151], [2.478, 8.891, 12.264], [3.555, 4.084, 7.905], [7.614, 2.173, 10.124], [1.612, 6.285, 12.493], [4.969, 5.357, 9.858], [0.98, 2.438, 11.068], [6.264, 4.364, 6.146], [2.379, 5.024, 11.74], [10.416, 0.541, 9.444], [9.922, 8.652, 9.664], [4.898, 4.13, 8.818], [9.875, 2.447, 11.175], [6.743, 2.852, 5.696], [3.355, 4.049, 6.279], [3.93, 5.075, 12.251], [0.94, 9.397, 7.529], [4.732, 4.597, 5.591], [8.635, 9.6, 5.678], [7.163, 8.24, 9.592], [4.586, 9.555, 25.044], [9.98, 8.992, 20.621], [9.76, 6.696, 15.891], [6.036, 3.84, 22.689], [4.386, 7.803, 21.174], [7.355, 0.809, 26.803], [2.057, 9.553, 24.837], [0.815, 2.555, 26.426], [7.355, 7.811, 26.815], [9.039, 7.839, 23.216], [7.355, 4.304, 26.809], [4.912, 4.309, 26.852], [6.372, 9.832, 22.865], [4.911, 7.803, 26.854], [4.59, 2.557, 25.038], [5.95, 7.851, 22.773], [8.456, 0.67, 23.238], [8.571, 4.415, 23.257], [3.287, 4.072, 23.262], [3.368, 1.04, 23.266], [6.06, 2.556, 26.432], [9.833, 9.555, 25.046], [4.414, 2.597, 22.331], [0.941, 4.224, 17.165], [7.717, 2.588, 22.645], [4.913, 0.808, 26.854], [7.306, 6.064, 24.854], [6.058, 9.555, 26.435], [8.118, 2.954, 20.666], [3.25, 7.833, 23.165], [1.323, 2.578, 22.709], [0.81, 6.056, 26.428], [9.724, 5.969, 22.42], [2.582, 9.754, 22.657], [0.819, 4.618, 22.571], [3.472, 7.805, 25.323], [6.054, 6.056, 26.435], [10.301, 0.151, 17.319], [2.384, 9.036, 20.813], [8.719, 7.807, 25.337], [6.044, 1.337, 22.44], [7.305, 9.557, 24.85], [6.369, 5.845, 22.931], [4.589, 6.058, 25.035], [10.167, 4.309, 26.857], [9.882, 2.441, 21.848], [2.108, 7.809, 26.801], [4.571, 9.727, 21.885], [9.835, 6.059, 25.042], [2.506, 5.909, 22.621], [9.637, 9.672, 22.48], [7.711, 9.461, 21.469], [3.475, 4.307, 25.32], [8.038, 7.957, 14.983], [10.173, 3.373, 19.799], [2.062, 2.558, 24.837], [5.588, 7.225, 17.695], [2.108, 4.302, 26.794], [8.207, 7.782, 20.381], [3.477, 0.806, 25.32], [8.723, 4.308, 25.335], [10.168, 0.807, 26.855], [9.838, 2.559, 25.042], [0.813, 9.553, 26.427], [2.717, 6.518, 20.633], [8.725, 0.807, 25.332], [2.108, 0.804, 26.791], [7.734, 6.195, 21.566], [1.058, 7.591, 20.218], [2.059, 6.062, 24.842], [10.166, 7.804, 26.859], [7.31, 2.561, 24.848], [3.747, 8.248, 15.576], [4.581, 5.926, 22.006], [3.598, 1.604, 14.747], [7.68, 7.711, 18.438], [8.229, 8.037, 11.818], [3.806, 10.473, 18.813], [9.837, 6.46, 20.417], [8.417, 2.601, 14.288], [1.414, 1.026, 11.788], [6.086, 0.857, 16.441], [8.737, 1.488, 14.325], [0.322, 9.741, 17.774], [1.025, 5.192, 17.768], [4.998, 3.153, 20.158], [4.566, 8.128, 14.777], [8.089, 3.715, 14.31], [9.435, 2.962, 20.655], [7.14, 0.674, 18.5], [3.846, 2.734, 14.69], [1.141, 6.189, 18.37], [0.878, 7.244, 22.296], [2.925, 8.367, 16.4], [3.346, 0.478, 14.861], [0.842, 8.803, 18.247], [6.044, 7.597, 19.898], [6.371, 7.496, 18.549], [0.817, 0.331, 22.656], [4.341, 3.724, 19.37], [5.686, 4.537, 16.249], [6.125, 3.838, 17.077], [2.634, 2.516, 21.325], [8.896, 7.317, 15.413], [3.688, 4.298, 18.629], [5.23, 5.239, 15.459], [6.636, 0.776, 17.454], [3.255, 0.975, 18.656]]}, "structure_after_r2SCAN": {"cell_angstrom": [10.5, 10.5, 32.0], "elements": "O O O O Si O O Si Si Si O O Si O O O O Si Si O O O O O Si Si O Si O O O O O Si Si Si O Si Si Si Si O O O O O O Si O O O O O O O O O O Si Si Si O O Si O O Si O O O Si O O O O O Hf O O Hf O O O O Hf O O O O O O O Hf O Hf O Hf O O Hf O O Hf Hf Hf Hf O Hf Hf O O Hf O O Hf O O O O O O Hf Hf O Hf O O O O O Hf Hf Hf O O Hf O Hf O O Hf O O O C O C O O C O C O O O C C O O O C O O O O O O O O C O C C O O C O O C O", "tags": "101101000001100010010001011001010111111110001101100101011110111010010001211112222122122111112211122211121112211212122121211121121212222212211222111111111111111111111111111111111111", "positions_angstrom": [[1.479, 7.452, 10.25], [8.428, 9.501, 7.287], [1.311, 2.668, 9.478], [0.042, 8.646, 12.149], [6.46, 1.243, 5.811], [8.668, 0.028, 11.022], [7.334, 5.438, 5.528], [0.918, 10.482, 6.325], [5.293, 10.36, 8.056], [8.407, 6.592, 5.986], [3.147, 2.494, 5.894], [4.402, 9.721, 17.426], [6.79, 7.995, 11.143], [2.041, 4.934, 5.864], [6.105, 4.55, 7.778], [6.341, 0.931, 7.403], [5.348, 0.016, 9.638], [0.314, 2.493, 8.138], [7.405, 8.448, 7.983], [2.059, 9.854, 9.878], [0.814, 1.424, 7.048], [8.409, 8.034, 5.156], [5.873, 8.886, 7.594], [2.328, 5.166, 10.147], [0.693, 5.272, 6.732], [5.346, 0.084, 11.23], [6.031, 1.399, 11.879], [3.574, 0.929, 5.939], [9.287, 2.164, 8.531], [5.133, 2.806, 9.722], [3.861, 0.274, 7.415], [3.853, 0.356, 11.712], [2.281, 0.068, 5.427], [0.626, 9.652, 9.09], [1.368, 7.76, 11.816], [9.315, 9.034, 11.113], [6.278, 4.021, 11.727], [2.192, 6.464, 9.163], [9.089, 1.442, 10.103], [5.304, 5.292, 11.431], [2.409, 10.276, 11.397], [7.872, 6.982, 7.478], [10.147, 10.115, 5.377], [5.003, 0.852, 5.141], [5.933, 9.207, 11.783], [3.544, 7.067, 8.576], [0.218, 3.897, 7.397], [6.304, 2.638, 10.864], [1.649, 3.608, 12.029], [9.927, 5.966, 5.961], [1.153, 6.205, 7.96], [6.077, 6.665, 11.699], [7.592, 0.254, 5.151], [2.459, 8.881, 12.286], [3.555, 4.084, 7.905], [7.637, 2.221, 10.154], [1.595, 6.297, 12.524], [4.941, 5.345, 9.874], [0.996, 2.43, 11.068], [6.264, 4.364, 6.146], [2.357, 5.037, 11.745], [10.441, 0.55, 9.478], [9.936, 8.659, 9.645], [4.898, 4.13, 8.818], [9.892, 2.4, 11.212], [6.743, 2.852, 5.696], [3.355, 4.049, 6.279], [3.908, 5.12, 12.273], [0.94, 9.397, 7.529], [4.732, 4.597, 5.591], [8.635, 9.6, 5.678], [7.182, 8.251, 9.597], [4.662, 9.91, 23.685], [10.059, 9.325, 19.21], [9.852, 7.881, 15.128], [6.102, 4.193, 21.29], [4.41, 8.137, 19.865], [7.431, 1.164, 25.445], [2.134, 9.908, 23.479], [0.891, 2.91, 25.067], [7.431, 8.166, 25.457], [9.176, 8.2, 21.879], [7.431, 4.659, 25.451], [4.988, 4.664, 25.494], [6.449, 10.157, 21.512], [4.988, 8.158, 25.496], [4.667, 2.912, 23.68], [5.973, 8.192, 21.528], [8.52, 1.003, 21.852], [8.603, 4.785, 21.888], [3.361, 4.404, 21.906], [3.424, 1.423, 21.896], [6.136, 2.911, 25.074], [9.91, 9.91, 23.688], [4.481, 2.959, 20.941], [0.908, 4.96, 15.369], [7.774, 2.928, 21.29], [4.989, 1.163, 25.496], [7.382, 6.419, 23.496], [6.135, 9.91, 25.077], [8.174, 3.267, 19.287], [3.291, 8.176, 21.807], [1.39, 2.912, 21.345], [0.886, 6.411, 25.07], [9.787, 6.34, 21.039], [2.647, 10.128, 21.306], [0.873, 4.95, 21.252], [3.548, 8.16, 23.965], [6.131, 6.411, 25.077], [10.858, 0.542, 15.748], [2.484, 9.345, 19.487], [8.795, 8.162, 23.978], [6.096, 1.678, 21.11], [7.381, 9.912, 23.492], [6.449, 6.205, 21.584], [4.665, 6.412, 23.677], [10.244, 4.664, 25.498], [9.938, 2.799, 20.495], [2.184, 8.164, 25.443], [4.652, 10.073, 20.535], [9.911, 6.414, 23.684], [2.557, 6.24, 21.262], [9.717, 10.012, 21.075], [7.771, 9.717, 20.135], [3.551, 4.662, 23.962], [7.816, 8.808, 14.474], [10.252, 3.696, 18.441], [2.138, 2.913, 23.479], [5.359, 6.838, 16.823], [2.185, 4.658, 25.436], [8.28, 8.12, 18.897], [3.553, 1.161, 23.962], [8.799, 4.663, 23.977], [10.244, 1.162, 25.496], [9.914, 2.914, 23.684], [0.89, 9.908, 25.069], [2.784, 6.843, 19.282], [8.802, 1.162, 23.974], [2.184, 1.158, 25.433], [7.798, 6.647, 20.22], [1.145, 7.934, 18.824], [2.135, 6.417, 23.483], [10.242, 8.159, 25.501], [7.387, 2.916, 23.49], [3.788, 7.788, 14.578], [4.653, 6.256, 20.665], [3.614, 1.415, 14.311], [7.538, 7.428, 17.117], [8.257, 8.014, 11.803], [3.812, 10.724, 17.415], [9.905, 6.811, 19.037], [8.706, 2.181, 13.744], [1.48, 1.036, 11.806], [6.422, 0.497, 15.532], [8.911, 1.042, 13.857], [0.803, 10.166, 16.33], [1.031, 5.763, 16.18], [5.038, 3.406, 18.762], [4.774, 7.799, 13.98], [8.48, 3.319, 13.728], [9.492, 3.295, 19.28], [7.833, -0.162, 17.256], [3.984, 2.485, 14.068], [1.164, 6.574, 17.026], [0.95, 7.551, 20.898], [2.812, 7.768, 15.23], [3.249, 0.355, 14.651], [1.271, 9.291, 16.96], [6.086, 8.0, 18.656], [6.263, 7.361, 17.416], [0.893, 0.712, 21.25], [4.316, 3.822, 17.92], [6.234, 4.326, 15.211], [6.346, 3.552, 16.096], [2.684, 2.902, 19.953], [8.837, 8.337, 14.756], [3.621, 4.244, 17.116], [6.111, 5.111, 14.365], [7.131, 0.167, 16.372], [3.237, 1.228, 17.43]]}, "run_times": ["melt and quench of 2 cells with the learned potential PET-MAD, 64 runs (180 atoms): 2,877 to 6,051 s each on 4 vCPUs (AMD EPYC, Intel Xeon).", "r²SCAN relaxation, 117 runs (180 atoms): 285 to 1,718 s each on 16 vCPUs (AMD EPYC, Intel Xeon).", "HSE06 single point, 3 runs (180 atoms): 545 to 676 s each on 16 vCPUs (AMD EPYC).", "r²SCAN relaxation, 4 runs (180 atoms): 902 to 1,943 s each on 16 vCPUs (AMD EPYC, Intel Xeon)."]}